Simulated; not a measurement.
{"material": "amorphous Ba₀.₆Hf₀.₄O₁.₄ on GaN", "family": "amorphous insulators on GaN and silicon carbide", "design": {"channel": "GaN", "host": "Ba", "guest": "Hf", "share": 0.4, "nitrogen": 0}, "what": "one cell of amorphous Ba₀.₆Hf₀.₄O₁.₄", "formula": "Ba24Hf16O56", "method": "Quenched from the melt with the learned potential PET-MAD, which also gave the vibrations, and relaxed with its cell in r²SCAN (our DFT code). The gap with vibrations is from one snapshot, so its difference from the gap at rest is noisy. A gap is at Γ. It passes over one filled level for every 20 anions, and up to as many empty ones that are spread over fewer than ten atoms. The optical permittivity is from r²SCAN in VASP.", "check_against_measurements": {"summary": "Barriers for holes were compared with 18 photoemission values from three groups, mostly of simple oxides on GaN. A change of insulator within one group's values was 0.63 eV off, against 1.03 eV for predicting no change, but among the metal oxides alone it was hardly better than predicting no change. Barriers for electrons failed the same check (1.6 eV off, no better than no change), and oxynitrides, the interface's own dipole and the other properties are unchecked.", "properties": {"barrier for holes": {"bar": "missed, with an error in a change of 0.63 eV, where 0.5 was allowed and predicting no change gives 1.03", "least_change_taken_as_resolved": "0.65 eV"}}, "failed": {"barrier for electrons": "an error in a change of 1.63 eV, against a bar of 0.50 and 1.60 for predicting no change"}}, "known_limit": "Against 12 measured cases on GaN and SiC, ten of this method's conduction edges were within about 0.8 eV, as often high as low. MgO's was about 3 eV too low, and that of an oxide of Al and Ti 1.5 eV too high. So a change in the barrier for electrons between insulators was no better than predicting none.", "caveats": ["By our own rule, a cell is partly crystallised if its cations' strongest Bragg peak is over half a perfect crystal's. Glassy ones have 0.15 to 0.4 of it, and some lie between.", "The hybrid's gaps of these glasses can miss those of real films by about 2 eV either way. Silica's is 9.9 eV against a measured 8.9 (Afanas'ev and Stesmans, 2000), and MgO's barriers on GaN are 2.3 eV for holes and 0.1 for electrons, against a measured 1.2 and 2.8 (Supardan and colleagues, 2019)."], "quench_ps": 13.8, "partly_crystallised": false, "density_g_cm3": 6.443, "optical_permittivity_zz": 3.509, "gap_ev": {"r2scan": 3.486, "hse06": 4.41, "dielectric_dependent_pbe0": 5.435, "dielectric_dependent_pbe0_with_vibrations": 5.256}, "cations": {"Ba": {"anions_around": 5.75, "median_bond_angstrom": 2.719}, "Hf": {"anions_around": 5.188, "median_bond_angstrom": 2.049}}, "largest_force_left_ev_angstrom": 0.031, "structure_from_learned_potential": {"lattice_angstrom": [[12.194, 0.0, 0.0], [0.0, 12.194, 0.0], [0.0, 0.0, 12.194]], "sites_fractional": [["Ba", 0.8266, 0.468, 0.6952], ["O", 0.9123, 0.1882, 0.9592], ["O", 0.9001, 0.6025, 0.1257], ["Hf", 0.1925, 0.4421, 0.7491], ["Ba", 0.9132, 0.9126, 0.2349], ["Ba", 0.6792, 0.5805, 0.2121], ["Hf", 0.9829, 0.0273, 0.9912], ["Ba", 0.2637, 0.9386, 0.0255], ["O", 0.3946, 0.0803, 0.399], ["O", 0.873, 0.8804, 0.4825], ["O", 0.9666, 0.2809, 0.7158], ["Ba", 0.7623, 0.7373, 0.9943], ["O", 0.4995, 0.9877, 0.1841], ["Hf", 0.46, 0.9788, 0.5166], ["O", 0.7113, 0.8077, 0.214], ["Hf", 0.4857, 0.981, 0.7735], ["Ba", 0.1158, 0.1402, 0.3004], ["O", 0.3747, 0.8968, 0.8524], ["Ba", 0.3917, 0.2791, 0.8926], ["Hf", 0.0842, 0.7136, 0.1096], ["O", 0.7296, 0.0562, 0.263], ["O", 0.2374, 0.6329, 0.4423], ["Hf", 0.9759, 0.5273, 0.9793], ["O", 0.3771, 0.8463, 0.4803], ["Hf", 0.1174, 0.5628, 0.5274], ["Ba", 0.8763, 0.6748, 0.4044], ["O", 0.8083, 0.8023, 0.7731], ["O", 0.9389, 0.0278, 0.8122], ["Hf", 0.6281, 0.2208, 0.7001], ["Ba", 0.8205, 0.2452, 0.1604], ["Ba", 0.3011, 0.7845, 0.667], ["O", 0.3827, 0.4223, 0.0558], ["Hf", 0.014, 0.9494, 0.5135], ["O", 0.171, 0.6015, 0.6847], ["Ba", 0.6434, 0.3993, 0.4277], ["Ba", 0.6197, 0.0806, 0.0174], ["O", 0.244, 0.7439, 0.1182], ["Ba", 0.0074, 0.7358, 0.7531], ["O", 0.7362, 0.2832, 0.8218], ["O", 0.6314, 0.5314, 0.7345], ["Ba", 0.6646, 0.4479, 0.9357], ["O", 0.2385, 0.2838, 0.7552], ["O", 0.4828, 0.5033, 0.2644], ["O", 0.9648, 0.6072, 0.5797], ["O", 0.7345, 0.2901, 0.5866], ["Hf", 0.8714, 0.1908, 0.8028], ["Ba", 0.6597, 0.7289, 0.6324], ["O", 0.509, 0.3299, 0.724], ["O", 0.557, 0.134, 0.5761], ["O", 0.0372, 0.7459, 0.26], ["O", 0.4606, 0.6553, 0.6427], ["O", 0.0872, 0.9492, 0.3736], ["Hf", 0.978, 0.4686, 0.228], ["O", 0.4611, 0.4472, 0.5341], ["Ba", 0.1083, 0.2794, 0.0252], ["Ba", 0.2478, 0.4779, 0.2754], ["O", 0.3952, 0.2842, 0.2916], ["O", 0.6229, 0.9313, 0.867], ["O", 0.1028, 0.8899, 0.634], ["O", 0.9838, 0.0934, 0.1441], ["O", 0.1073, 0.5428, 0.1266], ["O", 0.1309, 0.0787, 0.9386], ["O", 0.3669, 0.0293, 0.6521], ["O", 0.6803, 0.6004, 0.4472], ["O", 0.044, 0.5153, 0.3795], ["Ba", 0.4589, 0.6424, 0.4336], ["O", 0.6398, 0.3679, 0.1369], ["Ba", 0.7474, 0.0638, 0.5025], ["Ba", 0.9709, 0.3125, 0.508], ["Ba", 0.2343, 0.8181, 0.3293], ["O", 0.2664, 0.0839, 0.1797], ["Ba", 0.3739, 0.2521, 0.5518], ["O", 0.0422, 0.8805, 0.0553], ["O", 0.0395, 0.6768, 0.9511], ["O", 0.8464, 0.5472, 0.8867], ["Hf", 0.4803, 0.366, 0.17], ["O", 0.9889, 0.1082, 0.5212], ["O", 0.8403, 0.4155, 0.3011], ["Hf", 0.4795, 0.4997, 0.6865], ["O", 0.9409, 0.3931, 0.074], ["O", 0.1507, 0.4109, 0.581], ["O", 0.0906, 0.4486, 0.8781], ["Hf", 0.4068, 0.1231, 0.2373], ["O", 0.8191, 0.9595, 0.9818], ["O", 0.5977, 0.9279, 0.4252], ["Ba", 0.3902, 0.6213, 0.9941], ["O", 0.592, 0.623, 0.0235], ["O", 0.4733, 0.2029, 0.1033], ["Ba", 0.1465, 0.0928, 0.7306], ["O", 0.7499, 0.0869, 0.726], ["O", 0.3475, 0.4868, 0.796], ["Hf", 0.7806, 0.95, 0.8211], ["O", 0.5487, 0.9041, 0.6455], ["O", 0.0783, 0.3358, 0.2435], ["Hf", 0.6283, 0.9336, 0.2689], ["O", 0.5295, 0.1321, 0.827]]}, "structure_after_r2scan": {"lattice_angstrom": [[12.221, 0.192, 0.12], [0.192, 12.499, 0.122], [0.12, 0.122, 11.896]], "sites_fractional": [["Ba", 0.834, 0.4718, 0.7068], ["O", 0.9073, 0.1809, 0.9549], ["O", 0.8722, 0.5676, 0.1778], ["Hf", 0.1896, 0.4462, 0.7599], ["Ba", 0.9141, 0.9206, 0.2341], ["Ba", 0.6631, 0.6026, 0.2179], ["Hf", 0.9866, 0.0255, 0.9822], ["Ba", 0.2698, 0.9437, 0.0288], ["O", 0.388, 0.0828, 0.3891], ["O", 0.8801, 0.9018, 0.4689], ["O", 0.9491, 0.2896, 0.7256], ["Ba", 0.7592, 0.7413, 0.9866], ["O", 0.4973, 0.996, 0.1715], ["Hf", 0.4541, 0.9796, 0.5114], ["O", 0.7098, 0.8141, 0.2086], ["Hf", 0.4855, 0.9683, 0.7745], ["Ba", 0.1246, 0.1451, 0.2911], ["O", 0.3805, 0.8799, 0.857], ["Ba", 0.3931, 0.2767, 0.9045], ["Hf", 0.0856, 0.7218, 0.1028], ["O", 0.7278, 0.0536, 0.2491], ["O", 0.2297, 0.6313, 0.4385], ["Hf", 0.9639, 0.5277, 0.9984], ["O", 0.3781, 0.8488, 0.4735], ["Hf", 0.1157, 0.5606, 0.5324], ["Ba", 0.8807, 0.6816, 0.3989], ["O", 0.815, 0.8028, 0.7595], ["O", 0.9398, 0.0314, 0.8007], ["Hf", 0.6174, 0.2111, 0.7014], ["Ba", 0.8118, 0.2373, 0.1559], ["Ba", 0.3011, 0.786, 0.6676], ["O", 0.4285, 0.4296, 0.0396], ["Hf", 0.0222, 0.9554, 0.5103], ["O", 0.1718, 0.6035, 0.6866], ["Ba", 0.6659, 0.4029, 0.4319], ["Ba", 0.6318, 0.083, 0.002], ["O", 0.247, 0.739, 0.1075], ["Ba", 0.0127, 0.7324, 0.7585], ["O", 0.7112, 0.2541, 0.8448], ["O", 0.6282, 0.5157, 0.7407], ["Ba", 0.6584, 0.4434, 0.9496], ["O", 0.2128, 0.2912, 0.8019], ["O", 0.4612, 0.5184, 0.2609], ["O", 0.965, 0.6117, 0.5856], ["O", 0.7315, 0.2821, 0.598], ["Hf", 0.8584, 0.1861, 0.7987], ["Ba", 0.6542, 0.7196, 0.6415], ["O", 0.498, 0.321, 0.7191], ["O", 0.5516, 0.1326, 0.5699], ["O", 0.0369, 0.7504, 0.2543], ["O", 0.4569, 0.6455, 0.6515], ["O", 0.0952, 0.9525, 0.365], ["Hf", 0.9714, 0.4445, 0.2432], ["O", 0.4705, 0.4486, 0.5294], ["Ba", 0.1006, 0.2723, 0.0058], ["Ba", 0.2393, 0.4919, 0.2608], ["O", 0.3999, 0.2901, 0.2965], ["O", 0.6306, 0.9241, 0.8605], ["O", 0.1056, 0.8825, 0.6296], ["O", 0.9891, 0.0907, 0.1386], ["O", 0.0895, 0.5535, 0.1202], ["O", 0.1332, 0.0712, 0.9275], ["O", 0.3634, 0.0211, 0.6539], ["O", 0.688, 0.6016, 0.4523], ["O", 0.0364, 0.5063, 0.3883], ["Ba", 0.4541, 0.6384, 0.4372], ["O", 0.6499, 0.3887, 0.1844], ["Ba", 0.7435, 0.0713, 0.489], ["Ba", 0.978, 0.3087, 0.5135], ["Ba", 0.2345, 0.8115, 0.3271], ["O", 0.2807, 0.1222, 0.148], ["Ba", 0.3837, 0.2624, 0.5235], ["O", 0.056, 0.884, 0.047], ["O", 0.981, 0.6895, 0.9761], ["O", 0.8322, 0.542, 0.9025], ["Hf", 0.4905, 0.3788, 0.1822], ["O", 0.0186, 0.1115, 0.5249], ["O", 0.8703, 0.3472, 0.3277], ["Hf", 0.4794, 0.4898, 0.6885], ["O", 0.9386, 0.3856, 0.0807], ["O", 0.1543, 0.4117, 0.5926], ["O", 0.0743, 0.4739, 0.8797], ["Hf", 0.4147, 0.137, 0.2262], ["O", 0.8267, 0.9544, 0.9743], ["O", 0.5965, 0.9398, 0.4191], ["Ba", 0.4012, 0.6293, 0.979], ["O", 0.5947, 0.6286, 0.018], ["O", 0.5078, 0.2189, 0.1111], ["Ba", 0.1545, 0.1, 0.7213], ["O", 0.7457, 0.0804, 0.7167], ["O", 0.3447, 0.4797, 0.7981], ["Hf", 0.7883, 0.9467, 0.8101], ["O", 0.5431, 0.8956, 0.6394], ["O", 0.1049, 0.3413, 0.2352], ["Hf", 0.6251, 0.9392, 0.2591], ["O", 0.5169, 0.1182, 0.8249]]}, "run_times": ["r²SCAN and HSE06 on the channel's crystal in our DFT code (4 atoms): 11 s on 16 vCPUs (Intel Xeon).", "melt, quench and vibrations of the glass with PET-MAD, 6 runs (96 atoms): 1,616 to 1,726 s each on 4 vCPUs (AMD EPYC).", "r²SCAN relaxation of the glass in our DFT code, 6 runs (96 atoms): 256 to 1,363 s each on 16 vCPUs (AMD EPYC, Intel Xeon).", "levels of the glass in our DFT code, once with HSE06 and twice with dielectric-dependent PBE0, 6 runs (96 atoms): 517 to 951 s each on 16 vCPUs (AMD EPYC).", "melt and quench of the insulator on the channel with PET-MAD, 10 runs (273 atoms): 573 to 1,420 s each on 16 vCPUs (AMD EPYC, Intel Xeon).", "r²SCAN relaxation of the stack in our DFT code, 10 runs (363 atoms): 571 to 1,676 s each on 16 vCPUs (AMD EPYC, Intel Xeon)."]}